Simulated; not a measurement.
{"formula": "Fe3Ni4Zn", "space_group": "Pmmm", "property": "plasma frequency and Fermi velocity", "method": {"name": "r²SCAN", "program": "The DFT code and BoltzTraP2 26.3.1", "known_error": "In our tests on 28 metals, its plasma frequencies missed the measured ones by 13% in the median and were mostly too high, most of all in the magnets Fe and FeSn, at 1.7 and 2.6 times the measured."}, "notes": ["BoltzTraP2 interpolated the bands from 6678 irreducible k-points. The sums over the Fermi surface are at 300 K, without spin–orbit coupling. The plasma frequency is Drude's, unscreened. All electrons are taken to have one mean free path λ, which isn't calculated. Correlations that make electrons heavier are left out.", "These are the figures of the magnetic order that is given, and can change much with that order.", "The remaining notes are on the crystal's structure and ground state.", "r²SCAN puts the magnetic metals Cr, Fe and Co too low in energy beside many of their compounds, so one that has been made can seem unstable, most of all where that element is among its competing phases.", "r²SCAN can give a metal moments that are too large, or that the real one lacks, and can choose the wrong order."], "values": {"plasma_frequency_eV": 5.6, "rms_fermi_velocity_1e5_m_per_s": 5.04, "resistivity_times_mean_free_path_1e-16_ohm_m2": 10.3, "lowest_plasma_frequency_eV": 5.07, "highest_plasma_frequency_eV": 6.29, "resistivity_times_mean_free_path_along_best_axis_1e-16_ohm_m2": 7.25, "resistivity_times_mean_free_path_along_worst_axis_1e-16_ohm_m2": 15.0, "spin_polarisation_of_current_percent": 61}, "structure": {"cell": {"a": 3.453, "b": 3.63, "c": 7.245}, "sites": [["Fe", "1a", 0, 0, 0], ["Fe", "2r", 0, 0.5, 0.2445], ["Ni", "1f", 0.5, 0.5, 0], ["Ni", "1h", 0.5, 0.5, 0.5], ["Ni", "2s", 0.5, 0, 0.2455], ["Zn", "1c", 0, 0, 0.5]], "relaxed_in": "r²SCAN", "starting_structure": "a calculated one from the Alexandria database"}, "ground_state": {"method": "r²SCAN", "program": "dft", "energy_above_hull_meV_per_atom": 47, "magnetic_order": "ferromagnetic"}, "notes_on_the_results": {"notes": ["The plasma frequency is 6.29 eV along a, 5.36 along b and 5.07 along c, with a root mean square of 5.60.", "The resistivity times λ is 7.25 × 10⁻¹⁶ Ω m² along a, 11.5 along b and 15.0 along c, with a harmonic mean of 10.3.", "The mean plasma frequency is 5.03 eV for the majority spin and 2.46 eV for the minority spin, which add in squares. In these sums the two spins have 0.14 and 0.40 states per eV and atom, with root-mean-square velocities of 8.93 and 2.57 × 10⁵ m/s. With one relaxation time, the current's spin polarisation is 61%, in favour of the majority spin."]}, "run_times": {"this_property": ["r²SCAN single point with band energies, 28 runs (8 atoms, 990 k-points, spin-polarised): from 14 s to 41 s (both of those: bands at 477 k-points) on 16 vCPUs (AMD EPYC), summing to 10 min.", "BoltzTraP2, band interpolation and Boltzmann transport, 4 runs (8 atoms): from 34 s (15 bands, 905 irreducible k-points) to 70 s (15 bands, 2,541 irreducible k-points) on 4 vCPUs (AMD EPYC), summing to 3.0 min.", "BoltzTraP2, band interpolation and Boltzmann transport (8 atoms, 15 bands, 6,678 irreducible k-points): 2.9 min on 32 vCPUs (AMD EPYC).", "Together these used 4.5 vCPU-hours."]}}